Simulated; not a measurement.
{"property": "adsorption energy", "adsorbate": "SiBr4", "adsorbate_name": "silicon tetrabromide", "adsorbate_formula": "Br4Si", "surface": "bare Cu(111)", "series": ["Adsorption of the compounds SiX4 on bare Cu(111), changing the ligands", "Adsorption of the compounds MBr4 on bare Cu(111), changing the central atom M", "Adsorption of SiBr4 on the close-packed faces of bare metals, changing the metal", "Adsorption of SiBr4 on the metals, nitrides and oxides that meet in selective deposition, changing the surface"], "definition": "The energy of the slab with one adsorbate, less those of the relaxed clean slab and the free adsorbate, so that a negative one means binding. It has no zero-point, thermal or spin–orbit term.", "method": "Plane-wave PAW DFT, with a dipole correction and Gaussian smearing of 0.2 eV, extrapolated to none. r²SCAN+rVV10 relaxed the slabs at a cutoff of 570 eV with a shifted 2×2 mesh, and their energies are single points with a shifted 4×4 mesh. rev-vdW-DF2 and vdW-DF2 each relaxed the lowest structure and its references again, with no search of its own (so a looser form may be lower in it) and with the slab scaled to its own lattice, at 510 eV (570 for vdW-DF2). The free adsorbate is in a box, at Γ with 0.01 eV of smearing. The DFT code's cutoffs are the middle of a smooth edge, and its single points have its search for lower electronic states. The slab's runs have no spin.", "slab": "The slab was cut from the bulk crystal, with 4 atomic layers. The lowest 2 are held at the bulk's places. Its cell has 64 Cu, and one adsorbate on one side, which is 1.14 per nm².", "search": "The learned potential PET-MAD with D3 and another learned potential proposed poses from 208 starts and 48 further moves. DFT took a few steps in 13 trials, and went on to relax 5. The search was for the whole molecule, and didn't look for its reactions, whose products may lie much lower. Starts were put in contact, so a barrier may lie between the gas and a structure here.", "known_errors": "Against 16 measured energies of NH₃ and small organic molecules on Cu, Ag, Au and Pt, r²SCAN+rVV10 failed our check. It missed them by 0.22 eV on average (31% of their mean), always binding too strongly, and changes between like cases by 0.22 eV (42%). The other methods' errors in the energies were 11% in rev-vdW-DF2, 34% in vdW-DF2 and 55% in RPBE (4 cases). None of those adsorbates had Br or Si. Against the RPA on its own structures, on Cu, Ru, Mo and TiN, r²SCAN+rVV10 bound molecules more strongly by 0.42 eV on average (44%, in 38 cases), and atoms and radicals by 0.45 eV (12%, in 17). rev-vdW-DF2 did so by 21% and 13%. In 70 random cases, two searches that were at least as thorough as this one differed by over 0.05 eV in five (by up to 1.2 eV, or about 50%), and in a sixth only one of them found a minimum with the molecule whole. So a lower structure is missed in a few per cent or more. In 25 cases, 1.3 to 2 times the area moved the energy by 0.02 eV on average (1%), and 0.19 at most. On ten metallic faces two more held layers moved CO's and O's energies by 0.06 eV on average (2%), and by 0.13 at most.", "adsorption_energy_eV": {"r²SCAN+rVV10": -0.7, "rev-vdW-DF2": -0.54, "vdW-DF2": -0.46}, "agreement": "The 3 functionals agree on the sign. They span 0.24 eV, or 34% of r²SCAN+rVV10's value.", "lower_product_from_another_start": {"about": "So in r²SCAN+rVV10 the whole adsorbate is at best metastable. The barrier to this wasn't calculated and may be high, and other products may lie lower.", "binding": "It is split into Br3Si (bonded to the surface's Cu) and Br (bonded to the surface's Cu). Within the adsorbate 1 Br–Si bond opened.", "energy_from_the_same_zero_eV": {"r²SCAN+rVV10": -2.26, "rev-vdW-DF2": -1.84, "vdW-DF2": -1.17}}, "log10_of_the_desorption_rate_per_s": {"about": "Only an estimate, which takes the binding energy for the barrier. Its prefactor of 1e16 per second is assumed, and could be off by two or three powers of ten. Each 0.1 eV of error in the energy is about another, and r²SCAN+rVV10 mostly binds too strongly, so the true rate is probably higher, and may lie outside the range. A reaction may come first.", "150 °C": {"r²SCAN+rVV10": 8, "range_over_the_functionals": [8, 11]}, "300 °C": {"r²SCAN+rVV10": 10, "range_over_the_functionals": [10, 12]}}, "in_r²SCAN+rVV10": {"geometry": {"about": "A bond here is a distance within 0.4 Å of the sum of two covalent radii, or 0.3 Å with H, and a partial one within about 0.7 Å.", "binding": "Its Br is near enough to the surface's Cu for a long or partial bond.", "bonds_to_the_surface": {"adsorbate Br (which had bonds to 1 Si) to surface Cu": {"ang": [3.06], "bond_index_ICOBI": [0.04]}}, "height_of_its_lowest_Br_over_the_outermost_Cu_ang": 3.02, "its_most_changed_bonds_free_and_adsorbed_ang": {"Br–Si": [[2.194, 2.206], [2.194, 2.206], [2.194, 2.206], [2.194, 2.193]]}, "largest_move_in_the_slab_but_for_H_ang": {"Cu": 0.02}, "shortest_distance_to_its_periodic_images_ang": 6.48}, "parts_of_the_energy_eV": {"straining_the_slab": 0.01, "straining_the_adsorbate": 0.01, "between_its_periodic_images_without_the_slab": -0.01, "joining_the_two_in_those_shapes": -0.71}, "rVV10's_term_within_the_whole_eV": -0.51, "bader_charges_e": {"net_on_the_adsorbate's_atoms": -0.02, "at_its_closest_bonds_before_and_after": {"adsorbate Br (which had bonds to 1 Si)": [-0.68, -0.67], "surface Cu": [-0.03, 0.01]}}, "dipole_of_the_free_adsorbate_debye": 0.01, "work_function_clean_and_covered_eV": [4.93, 4.19], "d_band_centre_of_the_clean_site_from_the_fermi_level_eV": {"Cu": -2.6}, "vibrations": {"about": "Harmonic and unscaled. The slab is fixed. Modes against the surface are rough, and those under 100 cm⁻¹ aren't listed.", "free_per_cm": [489, 486, 486, 244, 134, 134, 134], "adsorbed_per_cm": [488, 455, 454, 231, 129, 128, 125], "change_of_zero_point_energy_on_adsorption_eV": 0.0}, "structure": {"about": "In Å, from the slab's nearest atom, with z along the outward normal.", "cell_ang": [[10.07, 0.0, 0.0], [-5.035, 8.721, 0.0], [0.0, 0.0, 27.0]], "adsorbate": ["Si 1.28 -0.75 3.76", "Br 1.28 -0.75 5.96", "Br -0.50 0.29 3.00", "Br 3.08 0.27 3.00", "Br 1.27 -2.83 3.00"], "nearest_atoms_of_the_slab": ["Cu 0.00 0.00 0.00", "Cu 2.53 0.00 0.00", "Cu 1.27 -2.19 0.00", "Cu 5.05 0.00 -0.03", "Cu 2.53 -4.37 -0.03", "Cu 0.00 -4.37 -0.03", "Cu -2.52 -0.01 -0.03", "Cu 3.79 2.18 -0.03", "Cu -1.26 2.18 -0.03", "Cu 3.79 -2.19 -0.03"]}}, "as_the_other_functionals_relaxed_it": {"rev-vdW-DF2": {"lattice_longer_by_percent": 1.3, "distance_from_its_Br_to_Cu_ang": 3.16}, "vdW-DF2": {"lattice_longer_by_percent": 5.4, "binding": "No atom of it is within bonding distance of the surface, and it has no ordinary hydrogen bond.", "distance_from_its_Br_to_Cu_ang": 3.62}}, "orbital_levels_from_the_vacuum_eV": {"about": "An empty level within 1.2 eV of the vacuum is left out.", "r²SCAN+rVV10": {"free_adsorbate": {"highest_filled": -7.7, "lowest_empty": -2.33}}}, "runs_below": "They are those on the slab with its adsorbate, and any that ran out of memory. The references' had like inputs, and are left out with their warnings. The first steps were stopped after six on purpose, which the DFT code can call a failure.", "run_times": ["relaxations with a learned potential, and not DFT (69 atoms): 17 s on one shared H100.", "search for poses with the learned potential PET-MAD-S 1.6.0 and D3 (69 atoms): 940 s on 16 vCPUs (AMD EPYC).", "r²SCAN+rVV10 first steps from several poses in the DFT code, 4 runs (69 atoms): 400 to 772 s each on 8 vCPUs (AMD EPYC).", "r²SCAN+rVV10 relaxation, 3 runs (69 atoms): 87 to 374 s each on 8 vCPUs (AMD EPYC).", "r²SCAN+rVV10 forces at displaced structures, for vibrations, in the DFT code (69 atoms): 1,986 s on 8 vCPUs (AMD EPYC).", "r²SCAN+rVV10 single point, 2 runs (69 atoms): 241 to 530 s each on 16 vCPUs (AMD EPYC).", "rev-vdW-DF2 relaxation, 2 runs (69 atoms): 109 to 272 s each on 8 vCPUs (AMD EPYC).", "rev-vdW-DF2 single point, 2 runs (69 atoms): 62 to 92 s each on 16 vCPUs (AMD EPYC).", "vdW-DF2 relaxation, 2 runs (69 atoms): 263 to 385 s each on 8 vCPUs (AMD EPYC).", "vdW-DF2 single point, 2 runs (69 atoms): 83 to 105 s each on 16 vCPUs (AMD EPYC)."]}